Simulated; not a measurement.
{"formula": "SrAgVO4", "space_group": "P2_1/m", "property": "spin–orbit splittings at the band edges", "method": {"name": "r²SCAN with spin–orbit coupling", "program": "dft", "known_error": "In our tests on 11 semiconductors with no atom heavier than tellurium, r²SCAN's split-off energies were typically 5% under the measured ones (in Carrier and Wei, arXiv:cond-mat/0403409), while its gaps are usually too narrow, and its spin splittings have had only one test against measurement (Sakano et al., arXiv:1205.3005)."}, "notes": ["The bands, and so the gap, were made self-consistent with spin–orbit coupling, with no atom moved.", "The crystal has an inversion, which with time reversal keeps every level twofold, so no band's spins are split.", "The remaining notes are on the crystal's structure and ground state.", "r²SCAN puts Cu's and Ag's filled d levels too high, so such a compound's gap is typically 0.8 to 1.5 eV too narrow, and can close."], "structure": {"cell": {"a": 5.577, "b": 5.825, "c": 7.035, "beta": 113.17}, "sites": [["Ag", "2e", 0.0953, 0.25, 0.4869], ["Sr", "2e", 0.2945, 0.25, 0.0609], ["V", "2e", 0.7223, 0.25, 0.6839], ["O", "2e", 0.4956, 0.25, 0.7967], ["O", "2e", 0.6076, 0.25, 0.4219], ["O", "4f", 0.0729, 0.5194, 0.2211]], "relaxed_in": "r²SCAN", "starting_structure": "a calculated one from the Alexandria database"}, "values": {"r²SCAN_gap_without_the_coupling_eV": 2.9, "r²SCAN_gap_with_the_coupling_eV": 2.87, "valence_top_at": "Γ", "conduction_bottom_at": "Γ", "valence_spin_splitting_meV": 0, "valence_spin_splitting_coefficient_α_eV_Å": 0, "conduction_spin_splitting_meV": 0, "conduction_spin_splitting_coefficient_α_eV_Å": 0}, "ground_state": {"method": "r²SCAN", "program": "dft", "energy_above_hull_meV_per_atom": 66, "magnetic_order": "none"}, "notes_on_the_results": {"notes": ["Without the coupling, neither edge is a threefold level that lies clear of the other bands, so no split-off energy is given."]}, "run_times": {"this_property": ["r²SCAN+SOC single point with band energies (14 atoms, 48 k-points, with a search for the band edges over many further k-points): 19 s on 16 vCPUs (AMD EPYC)."]}}